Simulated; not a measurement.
{"formula": "Sr2Pd4AuGe3", "space_group": "P-4m2", "property": "electric field gradients and quadrupole couplings", "method": {"name": "r²SCAN", "program": "our DFT code", "known_error": "These runs use's own PAW data, which differ from the ground state's."}, "notes": ["The gradients are for atoms at rest. Vzz is the tensor's principal value of largest size. A coupling is the size of eQVzz/h, for the isotope's tabulated quadrupole moment Q (Stone, IAEA, INDC(NDS)-0833, 2021). A site's number counts its element's sites in the structure's order.", "Spin–orbit coupling is left out, which can move the gradients at and beside Au. In our tests it moved some heavy elements' by next to nothing, and Bi's in Bi₂Se₃ by over half."], "caution": "Some of these results are doubtful; see the notes after them.", "structure": {"cell": {"a": 4.418, "c": 10.331}, "sites": [["Sr", "2g", 0, 0.5, 0.2548], ["Pd", "1a", 0, 0, 0], ["Pd", "1b", 0.5, 0.5, 0], ["Pd", "2g", 0, 0.5, 0.6457], ["Au", "1c", 0.5, 0.5, 0.5], ["Ge", "1d", 0, 0, 0.5], ["Ge", "2g", 0, 0.5, 0.8825]], "relaxed_in": "r²SCAN", "starting_structure": "a calculated one from the Alexandria database"}, "values": {"sites": {"Sr": {"Vzz_1e21_V_per_m2": 0.96, "asymmetry": 0.26, "isotope": "87Sr", "quadrupole_coupling_size_MHz": 7.11, "highest_NQR_line_MHz": 1.18}, "Pd1": {"Vzz_1e21_V_per_m2": 5.51, "asymmetry": 0.0, "isotope": "105Pd", "quadrupole_coupling_size_MHz": 88.0, "highest_NQR_line_MHz": 26.4}, "Pd2": {"Vzz_1e21_V_per_m2": 5.63, "asymmetry": 0.0, "isotope": "105Pd", "quadrupole_coupling_size_MHz": 89.8, "highest_NQR_line_MHz": 26.9}, "Pd3": {"Vzz_1e21_V_per_m2": -2.47, "asymmetry": 0.12, "isotope": "105Pd", "quadrupole_coupling_size_MHz": 39.4, "highest_NQR_line_MHz": 11.8}, "Au": {"Vzz_1e21_V_per_m2": 7.55, "asymmetry": 0.0, "Vzz_axis": "along c", "isotope": "197Au", "quadrupole_coupling_size_MHz": 99.9, "highest_NQR_line_MHz": 50.0}, "Ge1": {"Vzz_1e21_V_per_m2": -10.0, "asymmetry": 0.0, "isotope": "73Ge", "quadrupole_coupling_size_MHz": 47.6, "highest_NQR_line_MHz": 7.94}, "Ge2": {"Vzz_1e21_V_per_m2": -2.96, "asymmetry": 0.22, "isotope": "73Ge", "quadrupole_coupling_size_MHz": 14.0, "highest_NQR_line_MHz": 2.33}}}, "ground_state": {"method": "r²SCAN", "program": "our DFT code", "energy_above_hull_meV_per_atom": 51, "magnetic_order": "none"}, "notes_on_the_results": {"notes": ["By Löwdin's projections in our DFT code, Au's d orbitals hold 9.70 electrons, and dxy + dx²−y² − (dxz + dyz)/2 − dz² is −0.01, with z along the axis of Vzz. These counts move charge from anions to cations, so they compare only between sites with like neighbours, and to about 0.03 electron. A positive imbalance makes Vzz more positive, but uneven p orbitals, which aren't counted, often outweigh it.", "The gradient at Pd1, Pd2 and Pd3 is what is left of large parts that cancel. In our repeats of gradients over 0.3 × 10²¹ V/m² that passed our other checks, our DFT code's and VASP's sizes differed by over a quarter at 3 of 36 sites of Pd.", "The gradient at Au is less sure than the known error says. Those of linear gold(I) were 11 to 38% too small, and those of square-planar gold(III) up to 1.9 mm/s off, most of all where the measured one is near zero.", "At Sr, Pd1, Pd2, Pd3, Ge1 and Ge2, a coarser mesh of k-points may change the gradient by up to a quarter, or by 0.04 × 10²¹ V/m² where it is small."]}, "run_times": {"this_property": ["Our DFT code, r²SCAN single point with electric field gradients (10 atoms, 1,960 k-points): 2.5 min on 4 vCPUs (Intel Xeon).", "Our DFT code, r²SCAN single point with electric field gradients on a coarser k-mesh as a check (10 atoms, 968 k-points): 1.9 min on 4 vCPUs (Intel Xeon).", "Our DFT code, r²SCAN single point (10 atoms, 432 k-points): 46 s on 4 vCPUs (Intel Xeon).", "Together these used 21 vCPU-minutes."]}}